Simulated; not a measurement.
{"formula": "TlPO3", "space_group": "P2_1/c", "property": "large polarons", "method": {"name": "r²SCAN, by Fröhlich's model and Feynman's solution of it, from the band masses, the Born charges and the vibrations at Γ", "program": "dft", "known_error": "In our tests on six simple semiconductors and halides, the electrons' coupling lay within 20% of the value that follows from measurements in five (listed by Devreese, arXiv:cond-mat/0004497) and was half of it in CuCl (whose measured phonon we took from memory), and holes, edges of d or f bands and compounds of Pb, Bi or Po weren't tested."}, "notes": ["Spin–orbit coupling is left out. Where an edge is made of the levels of Tl, other than s levels, it can change that carrier's mass severalfold, and the other values change with the mass.", "Masses are in electron masses, at the polar phonons' energy from each band edge, and α is the Fröhlich coupling. The model leaves out short-range forces, which can trap a carrier whatever its α.", "Here k is in the reciprocal vectors of the cell that is given.", "The remaining notes are on the crystal's structure and ground state.", "The gap in r²SCAN is typically 20 to 30% too narrow, by our tests.", "With spin–orbit coupling a gap in r²SCAN is usually too narrow, so it needn't be nearer the real one than the gap without."], "caution": "Some of these results are doubtful; see the notes after them.", "values": {"electron_frohlich_coupling": 4.47, "electron_polaron_binding_meV": 135, "electron_polaron_mass_m_e": 1.8, "hole_frohlich_coupling": 11.0, "hole_polaron_binding_meV": null, "hole_polaron_mass_m_e": null, "mean_longitudinal_polar_phonon_meV": 28}, "structure": {"cell": {"a": 6.299, "b": 4.273, "c": 13.092, "beta": 111.49}, "sites": [["Tl", "4e", 0.1861, 0.1615, 0.4103], ["P", "4e", 0.3585, 0.5068, 0.6819], ["O", "4e", 0.1457, 0.139, 0.1852], ["O", "4e", 0.3612, 0.6555, 0.5796], ["O", "4e", 0.4362, 0.7446, 0.282]], "relaxed_in": "r²SCAN", "starting_structure": "a calculated one from the Open Quantum Materials Database"}, "ground_state": {"method": "r²SCAN", "program": "dft", "energy_above_hull_meV_per_atom": 0, "magnetic_order": "none"}, "notes_on_the_results": {"notes": ["ε∞ is 3.21 and ε₀ is 14.2, and 1/ε∞ − 1/ε₀, as a mean over directions, is 0.241. The longitudinal polar modes that screen most lie between 12 and 133 meV. One mean stands for them only roughly.", "Electrons, at a point near k = (0.38, 0, −0.17): the conductivity mass is 0.54, and α uses ⟨√m⟩² = 0.56. Summed over the polar modes, α is 4.47, and with a mean phonon of 28 meV the length √(ħ/2mω) is 15.5 Å. The polaron is bound by 135 meV, and its mass is 1.8.", "Holes, at Γ: the conductivity mass is 2.8, and α uses ⟨√m⟩² = 3.4. Summed over the polar modes, α is 10.98, and with a mean phonon of 28 meV the length √(ħ/2mω) is 6.3 Å. The polaron is bound by 444 meV, and its mass is 1400. With the band's anisotropy, the coupling is taken to add to the polaron's mass as α = 13.53 would in a round band. By direction and band, the masses run from about 1.8 to 17 or more, so one mass stands for them only roughly. The polaron's binding and mass count as no value, since so strongly coupled a carrier may well trap itself and hop, which a large polaron's model doesn't describe."]}, "run_times": {"this_property": ["r²SCAN DFPT Γ-point phonons, permittivity and Born charges with their ground state (20 atoms, 36 k-points, further k-points of its own for the field's response): 42 s on 16 vCPUs (AMD EPYC).", "r²SCAN single point with band energies, 2 runs (20 atoms, 36 k-points): 17 s (bands at 197 k-points) and 17 s (bands at 105 k-points) on 16 vCPUs (AMD EPYC).", "r²SCAN single point with band energies (20 atoms, 36 k-points, bands at 1 k-point): 11 s on 4 vCPUs (AMD EPYC).", "Together these used 21 vCPU-minutes."]}}